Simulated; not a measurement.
{"formula": "Au8In2Si", "space_group": "Cm", "property": "Mössbauer parameters", "of": {"nucleus": "197Au"}, "method": {"name": "r²SCAN", "program": "dft", "known_error": "Those of linear gold(I) were 11 to 38% too small, and those of square-planar gold(III) up to 1.9 mm/s off, most of all where the measured one is near zero."}, "notes": ["Spin–orbit coupling is left out, which can move the gradients at and beside Au and In. In our tests it moved some heavy elements' by next to nothing, and Bi's in Bi₂Se₃ by over half.", "Where the asymmetry is near 1, the signs and Vzz's axis say little.", "The line was fitted to shifts from −1.47 to +2.45 mm/s, so one outside that range may be further off."], "structure": {"cell": {"a": 5.699, "b": 15.776, "c": 5.322, "beta": 118.91}, "sites": [["Au", "2a", 0, 0, 0], ["Au", "2a", 0.5011, 0, 0.5047], ["Au", "4b", 0.0979, 0.2667, 0.765], ["Au", "4b", 0.2267, 0.3578, 0.3721], ["Au", "4b", 0.2825, 0.0967, 0.7871], ["In", "4b", 0.1393, 0.1705, 0.226], ["Si", "2a", 0.6499, 0, 0.1244]], "relaxed_in": "r²SCAN", "starting_structure": "a calculated one from the Alexandria database"}, "values": {"sites": {"Au1": {"isomer_shift_mm_per_s": null, "quadrupole_splitting_mm_per_s": -1.78, "Vzz_1e21_V_per_m2": -15.5, "asymmetry": 0.73, "Vzz_axis": "along a (towards a neighbouring Si)"}, "Au2": {"isomer_shift_mm_per_s": null, "quadrupole_splitting_mm_per_s": -0.87, "Vzz_1e21_V_per_m2": -8.0, "asymmetry": 0.39, "Vzz_axis": "at 25° to its shortest bond (to Si)"}, "Au3": {"isomer_shift_mm_per_s": null, "quadrupole_splitting_mm_per_s": 1.14, "Vzz_1e21_V_per_m2": 9.69, "asymmetry": 0.83, "Vzz_axis": "at 51° to its shortest bond (to In)"}, "Au4": {"isomer_shift_mm_per_s": null, "quadrupole_splitting_mm_per_s": -1.21, "Vzz_1e21_V_per_m2": -10.7, "asymmetry": 0.65, "Vzz_axis": "at 20° to its shortest bond (to Si)"}, "Au5": {"isomer_shift_mm_per_s": null, "quadrupole_splitting_mm_per_s": -1.19, "Vzz_1e21_V_per_m2": -9.9, "asymmetry": 0.91, "Vzz_axis": "at 50° to its shortest bond (to Si)"}}}, "ground_state": {"method": "r²SCAN", "program": "dft", "energy_above_hull_meV_per_atom": 44, "magnetic_order": "none"}, "notes_on_the_results": {"notes": ["The parameters are for atoms at rest. Velocities are for the γ ray of 77.3 keV. The splitting has the sign of eQVzz, for the ground level's tabulated quadrupole moment Q of +547 mb (Stone, IAEA, INDC(NDS)-0833, 2021). A site's number counts its element's sites in the structure's order.", "At Au1 the isomer shift comes out as +3.64 mm/s.", "At Au2 the isomer shift comes out as +0.79 mm/s.", "At Au3 the isomer shift comes out as +0.63 mm/s.", "At Au4 the isomer shift comes out as +2.00 mm/s.", "At Au5 the isomer shift comes out as +1.42 mm/s.", "By Löwdin's projections in the DFT code, Au1's d orbitals hold 9.66 electrons, and dxy + dx²−y² − (dxz + dyz)/2 − dz² is +0.09, with z along the axis of Vzz; Au4's d orbitals hold 9.68 electrons, and dxy + dx²−y² − (dxz + dyz)/2 − dz² is +0.06, with z along the axis of Vzz; Au5's d orbitals hold 9.69 electrons, and dxy + dx²−y² − (dxz + dyz)/2 − dz² is +0.01, with z along the axis of Vzz. These counts move charge from anions to cations, so they compare only between sites with like neighbours, and to about 0.03 electron. A positive imbalance makes Vzz more positive, but uneven p orbitals, which aren't counted, often outweigh it.", "The isomer shift is against a source in Pt, from the density at the nucleus by a straight line that is fitted to the measured shifts of 12 sites. It misses those by nearly a fifth of their range, so the shift isn't given as a value."]}, "run_times": {"this_property": ["r²SCAN single point with electric field gradients (11 atoms, 980 k-points): 1.9 min on 16 vCPUs (Intel Xeon).", "r²SCAN single point with electric field gradients on a coarser k-mesh as a check (11 atoms, 448 k-points): 2.7 min on 4 vCPUs (Intel Xeon).", "r²SCAN single point (11 atoms, 405 k-points): 62 s on 16 vCPUs (Intel Xeon).", "Together these used 58 vCPU-minutes."]}}